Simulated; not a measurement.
{"material": "amorphous Al₀.₉Si₀.₁O₁.₅₅ on Ge", "family": "amorphous insulators on silicon, germanium and other cubic channels", "design": {"channel": "Ge", "host": "Al", "guest": "Si", "share": 0.1, "nitrogen": 0}, "what": "one periodic stack of amorphous Al₀.₉Si₀.₁O₁.₅₅ and Ge(001), with two interfaces", "formula": "Al54Ge88O109Si6", "method": "A stack is periodic, with two abrupt interfaces on Ge(001), and has no native oxide, interlayer, hydrogen or fixed charge. The insulator has just enough extra anions to take the electrons of the faces' cut bonds. The insulator was melted and quenched between the faces by the learned potential PET-MAD, with every mass set to 25 u, under restraints that keep the channel whole, its back bonds free of anions, the anions apart and the film unpolarised. Then r²SCAN relaxed it for up to about eight steps at one k-point, with the channel's inner planes held, and lined up the two sides by the potentials at their atoms. The insulator's edges are medians over 6 cells of the glass alone, which PET-MAD quenched and r²SCAN relaxed. They are from PBE0 with 1/ε∞ of exact exchange, in one snapshot of PET-MAD's zero-point and 300 K vibrations. The channel's edges are HSE06's at r²SCAN's lattice, with the valence edge raised as spin–orbit coupling raises r²SCAN's. The code is our DFT code, but for the channel's lattice and spin–orbit shift and the glass's ε∞, which are VASP's.", "check_against_measurements": {"summary": "This method failed its check, against internal photoemission from one group on 12 channels and photoemission from seven groups on silicon. Between channels, a change in the insulator's conduction edge over the channel's valence edge was 0.68 eV off (root mean square), where 0.5 was allowed and predicting no change gives 0.70. A change of insulator was 0.69 eV off for electrons, against 0.64, and 0.87 for holes, against 0.92. Without silica, both were about twice as far off as predicting no change. Against internal photoemission, the conduction edges of insulators other than silica lay 0.5 eV too low on silicon, on average, and 0.5 eV too high on germanium. Barriers for holes were 0.7 eV too high on average, and Al₂O₃'s and HfO₂'s on silicon 0.9 to 2.3 eV too high. Nine of the alloy channels weren't compared, SiGe among them. The channel's gap, which the barrier for electrons subtracts, is unchecked, as are the density, the permittivity and the bonds.", "properties": {}}, "caveats": ["The potential feels no long-range field, and it sets where the ions near the interface end up, and so the interface's dipole. Melting eight pairs again in r²SCAN moved their mean barriers by up to 0.7 eV, and the standard errors leave that out.", "A stack has a gap if r²SCAN gives it over 0.3 eV at its one k-point. The others are averaged in, and the mean is unsound if they are the majority.", "By our own rule, a cell is partly crystallised if its cations' strongest Bragg peak is over half a perfect crystal's. Glassy ones have 0.15 to 0.4 of it, and some lie between.", "The hybrid's gaps of these glasses can miss those of real films by about 2 eV either way. Silica's is 9.9 eV against a measured 8.9 (Afanas'ev and Stesmans, 2000)."], "against_photoemission": "This very pair wasn't compared. In the check's Al₂O₃ on Ge, the insulator's conduction edge over the channel's valence edge is 0.58 eV above one group's measured value, and the barrier for holes is 0.48 eV above what follows from that group's gap of the insulator. This design may miss by another amount.", "this_stack": {"electron_barrier_ev": 2.622, "hole_barrier_ev": 4.259, "r2scan_gap_at_one_k_point_ev": 0.802}, "mean_of_all_stacks": {"electron_barrier_ev": 2.883, "hole_barrier_ev": 3.999, "percent_with_a_gap": 90.0}, "partly_crystallised": false, "strongest_bragg_peak_of_the_cations": 0.148, "mean_atom_of_the_channel_faces": {"bonds_to_insulator_anions": 2.0, "bonds_to_insulator_cations": 0.125, "bonds_along_the_face": 0.0, "share_with_under_four_bonds": 0.0}, "largest_force_left_ev_angstrom": 0.098, "quench_ps": 13.8, "structure_from_learned_potential": {"lattice_angstrom": [[11.361, 0.0, 0.0], [0.0, 11.361, 0.0], [0.0, 0.0, 32.573]], "sites_fractional": [["Ge", 0.0205, 0.0628, 0.4476], ["Ge", 0.2609, 0.2362, 0.4373], ["Ge", 0.9761, 0.4726, 0.436], ["Ge", 0.267, 0.7724, 0.4257], ["Ge", 0.484, 0.9847, 0.4428], ["Ge", 0.7688, 0.2738, 0.4283], ["Ge", 0.5264, 0.5259, 0.4416], ["Ge", 0.7329, 0.736, 0.4349], ["Ge", 0.1339, 0.374, 0.3957], ["Ge", 0.3803, 0.1169, 0.3926], ["Ge", 0.1084, 0.8949, 0.3978], ["Ge", 0.3875, 0.6241, 0.3918], ["Ge", 0.6221, 0.3868, 0.3921], ["Ge", 0.8868, 0.1341, 0.3913], ["Ge", 0.6228, 0.879, 0.3949], ["Ge", 0.8748, 0.6229, 0.3932], ["Ge", 0.0104, 0.2559, 0.3484], ["Ge", 0.2468, 0.9989, 0.3501], ["Ge", 0.0005, 0.7533, 0.3516], ["Ge", 0.2522, 0.5017, 0.3506], ["Ge", 0.5014, 0.2505, 0.3505], ["Ge", 0.7533, 0.0024, 0.3515], ["Ge", 0.5047, 0.7547, 0.3486], ["Ge", 0.7505, 0.5037, 0.3482], ["Ge", 0.125, 0.125, 0.3052], ["Ge", 0.375, 0.375, 0.3052], ["Ge", 0.125, 0.625, 0.3052], ["Ge", 0.375, 0.875, 0.3052], ["Ge", 0.625, 0.125, 0.3052], ["Ge", 0.875, 0.375, 0.3052], ["Ge", 0.625, 0.625, 0.3052], ["Ge", 0.875, 0.875, 0.3052], ["Ge", 0.0, 0.0, 0.2616], ["Ge", 0.25, 0.25, 0.2616], ["Ge", 0.0, 0.5, 0.2616], ["Ge", 0.25, 0.75, 0.2616], ["Ge", 0.5, 0.0, 0.2616], ["Ge", 0.75, 0.25, 0.2616], ["Ge", 0.5, 0.5, 0.2616], ["Ge", 0.75, 0.75, 0.2616], ["Ge", 0.125, 0.375, 0.218], ["Ge", 0.375, 0.125, 0.218], ["Ge", 0.125, 0.875, 0.218], ["Ge", 0.375, 0.625, 0.218], ["Ge", 0.625, 0.375, 0.218], ["Ge", 0.875, 0.125, 0.218], ["Ge", 0.625, 0.875, 0.218], ["Ge", 0.875, 0.625, 0.218], ["Ge", 0.0, 0.25, 0.1744], ["Ge", 0.25, 0.0, 0.1744], ["Ge", 0.0, 0.75, 0.1744], ["Ge", 0.25, 0.5, 0.1744], ["Ge", 0.5, 0.25, 0.1744], ["Ge", 0.75, 0.0, 0.1744], ["Ge", 0.5, 0.75, 0.1744], ["Ge", 0.75, 0.5, 0.1744], ["Ge", 0.125, 0.125, 0.1308], ["Ge", 0.375, 0.375, 0.1308], ["Ge", 0.125, 0.625, 0.1308], ["Ge", 0.375, 0.875, 0.1308], ["Ge", 0.625, 0.125, 0.1308], ["Ge", 0.875, 0.375, 0.1308], ["Ge", 0.625, 0.625, 0.1308], ["Ge", 0.875, 0.875, 0.1308], ["Ge", 0.0007, 0.0003, 0.0878], ["Ge", 0.2544, 0.2492, 0.0867], ["Ge", 0.002, 0.4938, 0.0857], ["Ge", 0.2555, 0.7446, 0.0873], ["Ge", 0.5031, 0.9955, 0.0886], ["Ge", 0.7531, 0.2526, 0.0855], ["Ge", 0.5021, 0.4953, 0.083], ["Ge", 0.7476, 0.7521, 0.0898], ["Ge", 0.1325, 0.3685, 0.0401], ["Ge", 0.3909, 0.1282, 0.0465], ["Ge", 0.1277, 0.8728, 0.0478], ["Ge", 0.3812, 0.6304, 0.0395], ["Ge", 0.6324, 0.3682, 0.0375], ["Ge", 0.8823, 0.1273, 0.0431], ["Ge", 0.6267, 0.8718, 0.0456], ["Ge", 0.8645, 0.6234, 0.0487], ["Ge", 0.0363, 0.2127, 0.9962], ["Ge", 0.2583, 0.0013, 0.0096], ["Ge", 0.9974, 0.7425, 0.0086], ["Ge", 0.2307, 0.5228, 0.9988], ["Ge", 0.5376, 0.208, 0.9968], ["Ge", 0.7481, 0.0029, 0.0053], ["Ge", 0.5305, 0.7376, 0.9965], ["Ge", 0.7396, 0.5232, 0.9992], ["O", 0.201, 0.2659, 0.8152], ["O", 0.9906, 0.3661, 0.8034], ["O", 0.9826, 0.4976, 0.7074], ["Al", 0.1056, 0.6513, 0.5016], ["Al", 0.8919, 0.6914, 0.6092], ["O", 0.8963, 0.9221, 0.5553], ["O", 0.7769, 0.442, 0.6873], ["Al", 0.4728, 0.9593, 0.7077], ["O", 0.9627, 0.6039, 0.826], ["O", 0.3488, 0.2089, 0.6975], ["Al", 0.6266, 0.1406, 0.505], ["Al", 0.7318, 0.2966, 0.8676], ["Al", 0.4553, 0.3374, 0.8323], ["O", 0.7866, 0.3354, 0.7807], ["Al", 0.7264, 0.3002, 0.6651], ["Al", 0.8789, 0.059, 0.6715], ["O", 0.878, 0.9749, 0.8251], ["O", 0.1927, 0.0432, 0.7411], ["Al", 0.922, 0.1879, 0.8978], ["O", 0.3665, 0.8728, 0.4576], ["O", 0.6701, 0.2938, 0.6132], ["Al", 0.64, 0.371, 0.7836], ["O", 0.8562, 0.21, 0.8463], ["O", 0.8389, 0.0165, 0.624], ["Al", 0.2626, 0.9867, 0.5669], ["O", 0.3895, 0.2345, 0.8629], ["O", 0.9695, 0.8221, 0.7727], ["O", 0.3986, 0.0021, 0.6621], ["O", 0.7699, 0.1644, 0.6873], ["O", 0.8428, 0.9116, 0.9768], ["O", 0.1255, 0.2783, 0.7306], ["O", 0.7601, 0.7819, 0.8139], ["O", 0.6411, 0.9056, 0.5766], ["O", 0.1278, 0.69, 0.8917], ["Al", 0.3029, 0.7441, 0.7345], ["Al", 0.5584, 0.0852, 0.7786], ["Al", 0.8714, 0.9804, 0.769], ["Al", 0.0794, 0.1358, 0.7272], ["Al", 0.8718, 0.4771, 0.8113], ["O", 0.0282, 0.0955, 0.6745], ["O", 0.3714, 0.6327, 0.7648], ["Si", 0.7935, 0.873, 0.8493], ["Al", 0.8656, 0.4571, 0.9088], ["O", 0.391, 0.8229, 0.7009], ["Al", 0.0561, 0.8645, 0.5575], ["O", 0.69, 0.1781, 0.4591], ["O", 0.8901, 0.8281, 0.8828], ["O", 0.3887, 0.466, 0.8204], ["Al", 0.9693, 0.3169, 0.5882], ["Si", 0.1319, 0.3831, 0.8086], ["O", 0.6432, 0.6413, 0.6816], ["O", 0.5257, 0.0307, 0.4918], ["O", 0.2731, 0.0407, 0.8194], ["O", 0.5172, 0.4921, 0.6169], ["Al", 0.5275, 0.6157, 0.6467], ["Al", 0.3761, 0.8471, 0.6432], ["Al", 0.2162, 0.4677, 0.5689], ["O", 0.2662, 0.1214, 0.9072], ["O", 0.8712, 0.3681, 0.4549], ["O", 0.9238, 0.3354, 0.6424], ["O", 0.3611, 0.2741, 0.4748], ["O", 0.4218, 0.9907, 0.7601], ["Al", 0.8975, 0.2366, 0.7955], ["Al", 0.7159, 0.2829, 0.5614], ["O", 0.3325, 0.3767, 0.5526], ["O", 0.0299, 0.2139, 0.9405], ["O", 0.1509, 0.1419, 0.4587], ["O", 0.5381, 0.0563, 0.8289], ["O", 0.9563, 0.1206, 0.7642], ["O", 0.1779, 0.4742, 0.7717], ["O", 0.6189, 0.6129, 0.9864], ["O", 0.1234, 0.3471, 0.5783], ["Al", 0.6983, 0.0417, 0.7148], ["Al", 0.2697, 0.5899, 0.6654], ["O", 0.9204, 0.5615, 0.633], ["O", 0.6005, 0.492, 0.7497], ["Al", 0.0743, 0.0933, 0.6208], ["O", 0.6456, 0.1014, 0.9807], ["O", 0.1897, 0.6582, 0.7112], ["O", 0.9636, 0.0561, 0.4968], ["O", 0.3328, 0.9407, 0.9692], ["Si", 0.9112, 0.4608, 0.6669], ["O", 0.2407, 0.8459, 0.771], ["O", 0.4483, 0.764, 0.5337], ["Al", 0.7771, 0.897, 0.5981], ["O", 0.518, 0.7978, 0.9484], ["O", 0.5524, 0.1049, 0.7191], ["Al", 0.3478, 0.1419, 0.6497], ["Al", 0.4174, 0.8948, 0.9271], ["O", 0.21, 0.1654, 0.6263], ["Al", 0.4851, 0.2564, 0.7203], ["O", 0.8296, 0.3054, 0.9145], ["Al", 0.1282, 0.0885, 0.9265], ["O", 0.6854, 0.9344, 0.8732], ["O", 0.0945, 0.6153, 0.9976], ["O", 0.7479, 0.1356, 0.5413], ["O", 0.4988, 0.7554, 0.6249], ["Al", 0.2604, 0.3269, 0.7141], ["O", 0.9875, 0.7485, 0.9538], ["O", 0.8031, 0.4484, 0.8588], ["O", 0.0897, 0.9333, 0.9184], ["O", 0.8498, 0.3523, 0.5585], ["O", 0.2842, 0.1254, 0.5492], ["Si", 0.0754, 0.5936, 0.8571], ["O", 0.038, 0.5339, 0.4799], ["O", 0.1715, 0.6706, 0.8178], ["O", 0.5719, 0.3177, 0.6805], ["Al", 0.5248, 0.3456, 0.6273], ["Al", 0.8947, 0.0816, 0.5442], ["O", 0.803, 0.7904, 0.6395], ["O", 0.4918, 0.0259, 0.907], ["O", 0.7883, 0.8122, 0.4768], ["O", 0.4161, 0.5855, 0.6853], ["Al", 0.4517, 0.5257, 0.735], ["O", 0.8225, 0.5172, 0.9549], ["O", 0.2178, 0.4514, 0.6869], ["O", 0.9014, 0.0365, 0.907], ["O", 0.8113, 0.7154, 0.565], ["Al", 0.2831, 0.5634, 0.8044], ["O", 0.6332, 0.6321, 0.4559], ["Al", 0.9262, 0.889, 0.9319], ["O", 0.2334, 0.7054, 0.4758], ["Si", 0.2816, 0.9902, 0.7744], ["O", 0.1204, 0.9699, 0.5928], ["Al", 0.851, 0.7144, 0.7773], ["O", 0.8124, 0.5608, 0.7718], ["O", 0.2228, 0.541, 0.6163], ["O", 0.3925, 0.3841, 0.7362], ["O", 0.1019, 0.8875, 0.8419], ["O", 0.2606, 0.7416, 0.6374], ["O", 0.1468, 0.094, 0.9841], ["O", 0.2116, 0.867, 0.5354], ["O", 0.5744, 0.2755, 0.5305], ["Al", 0.5087, 0.8342, 0.5756], ["Al", 0.4385, 0.3507, 0.5124], ["Al", 0.0843, 0.6158, 0.9391], ["O", 0.4576, 0.2465, 0.9533], ["Al", 0.1756, 0.6799, 0.5977], ["O", 0.4766, 0.4827, 0.4892], ["O", 0.0115, 0.7682, 0.5145], ["O", 0.3786, 0.918, 0.5926], ["Al", 0.1072, 0.8025, 0.7975], ["Al", 0.4152, 0.1655, 0.911], ["O", 0.3271, 0.8416, 0.89], ["Si", 0.5997, 0.0485, 0.8724], ["Al", 0.3283, 0.8003, 0.5066], ["O", 0.0377, 0.7486, 0.5964], ["Al", 0.1232, 0.5186, 0.7224], ["O", 0.0029, 0.5289, 0.9014], ["O", 0.9811, 0.1594, 0.5828], ["Al", 0.7167, 0.7836, 0.685], ["O", 0.6236, 0.9081, 0.6967], ["O", 0.8444, 0.9659, 0.7135], ["O", 0.2173, 0.5256, 0.9458], ["O", 0.7875, 0.7205, 0.7271], ["Al", 0.7263, 0.5658, 0.7233], ["O", 0.1572, 0.4745, 0.847], ["O", 0.178, 0.6069, 0.5473], ["O", 0.4088, 0.2481, 0.6156], ["O", 0.6478, 0.175, 0.8863], ["Al", 0.1808, 0.837, 0.8861], ["Al", 0.995, 0.9853, 0.8634], ["O", 0.6079, 0.3612, 0.8371], ["Al", 0.2385, 0.1575, 0.8518], ["O", 0.0744, 0.125, 0.8703], ["Al", 0.2709, 0.2464, 0.5801], ["Al", 0.8575, 0.7899, 0.5222], ["O", 0.7129, 0.042, 0.7693], ["O", 0.5348, 0.2513, 0.7749]]}, "structure_after_r2scan": {"lattice_angstrom": [[11.361, 0.0, 0.0], [0.0, 11.361, 0.0], [0.0, 0.0, 32.573]], "sites_fractional": [["Ge", 0.0173, 0.0633, 0.4415], ["Ge", 0.2559, 0.2366, 0.4348], ["Ge", 0.975, 0.4734, 0.434], ["Ge", 0.2657, 0.7744, 0.4251], ["Ge", 0.4811, 0.9854, 0.4401], ["Ge", 0.7674, 0.2767, 0.4264], ["Ge", 0.5209, 0.5265, 0.4397], ["Ge", 0.7294, 0.7327, 0.4327], ["Ge", 0.1317, 0.3762, 0.3947], ["Ge", 0.3779, 0.119, 0.3912], ["Ge", 0.1076, 0.8925, 0.397], ["Ge", 0.3841, 0.6271, 0.3911], ["Ge", 0.6189, 0.3877, 0.3916], ["Ge", 0.8825, 0.1378, 0.3885], ["Ge", 0.6218, 0.8785, 0.3943], ["Ge", 0.8734, 0.6227, 0.3922], ["Ge", 0.0107, 0.2572, 0.347], ["Ge", 0.2465, 0.9979, 0.3492], ["Ge", 0.0002, 0.7521, 0.3503], ["Ge", 0.2517, 0.502, 0.3495], ["Ge", 0.5015, 0.2505, 0.3493], ["Ge", 0.752, 0.0014, 0.3501], ["Ge", 0.5041, 0.7547, 0.3477], ["Ge", 0.749, 0.5027, 0.3475], ["Ge", 0.125, 0.125, 0.3052], ["Ge", 0.375, 0.375, 0.3052], ["Ge", 0.125, 0.625, 0.3052], ["Ge", 0.375, 0.875, 0.3052], ["Ge", 0.625, 0.125, 0.3052], ["Ge", 0.875, 0.375, 0.3052], ["Ge", 0.625, 0.625, 0.3052], ["Ge", 0.875, 0.875, 0.3052], ["Ge", 0.0, 0.0, 0.2616], ["Ge", 0.25, 0.25, 0.2616], ["Ge", 0.0, 0.5, 0.2616], ["Ge", 0.25, 0.75, 0.2616], ["Ge", 0.5, 0.0, 0.2616], ["Ge", 0.75, 0.25, 0.2616], ["Ge", 0.5, 0.5, 0.2616], ["Ge", 0.75, 0.75, 0.2616], ["Ge", 0.125, 0.375, 0.218], ["Ge", 0.375, 0.125, 0.218], ["Ge", 0.125, 0.875, 0.218], ["Ge", 0.375, 0.625, 0.218], ["Ge", 0.625, 0.375, 0.218], ["Ge", 0.875, 0.125, 0.218], ["Ge", 0.625, 0.875, 0.218], ["Ge", 0.875, 0.625, 0.218], ["Ge", 0.0, 0.25, 0.1744], ["Ge", 0.25, 0.0, 0.1744], ["Ge", 0.0, 0.75, 0.1744], ["Ge", 0.25, 0.5, 0.1744], ["Ge", 0.5, 0.25, 0.1744], ["Ge", 0.75, 0.0, 0.1744], ["Ge", 0.5, 0.75, 0.1744], ["Ge", 0.75, 0.5, 0.1744], ["Ge", 0.125, 0.125, 0.1308], ["Ge", 0.375, 0.375, 0.1308], ["Ge", 0.125, 0.625, 0.1308], ["Ge", 0.375, 0.875, 0.1308], ["Ge", 0.625, 0.125, 0.1308], ["Ge", 0.875, 0.375, 0.1308], ["Ge", 0.625, 0.625, 0.1308], ["Ge", 0.875, 0.875, 0.1308], ["Ge", 0.999, 0.0011, 0.0879], ["Ge", 0.2519, 0.251, 0.0867], ["Ge", 0.0002, 0.4952, 0.0857], ["Ge", 0.2519, 0.7461, 0.0871], ["Ge", 0.5001, 0.9967, 0.0889], ["Ge", 0.7508, 0.2539, 0.0858], ["Ge", 0.4984, 0.4967, 0.0831], ["Ge", 0.7449, 0.7537, 0.09], ["Ge", 0.1279, 0.3681, 0.0389], ["Ge", 0.3834, 0.1258, 0.0464], ["Ge", 0.1214, 0.8711, 0.0466], ["Ge", 0.3739, 0.6293, 0.0385], ["Ge", 0.6262, 0.3681, 0.0376], ["Ge", 0.8758, 0.1252, 0.0434], ["Ge", 0.6203, 0.8707, 0.0454], ["Ge", 0.8597, 0.623, 0.0487], ["Ge", 0.0274, 0.2114, 0.9967], ["Ge", 0.2494, 0.0014, 0.0092], ["Ge", 0.9911, 0.7398, 0.0081], ["Ge", 0.2219, 0.5235, 0.997], ["Ge", 0.5292, 0.2065, 0.9974], ["Ge", 0.7397, 0.0034, 0.0057], ["Ge", 0.5229, 0.7365, 0.9964], ["Ge", 0.7316, 0.5252, 0.9998], ["O", 0.1879, 0.2691, 0.8164], ["O", 0.9747, 0.3648, 0.8019], ["O", 0.9701, 0.4971, 0.7038], ["Al", 0.1066, 0.6515, 0.5002], ["Al", 0.883, 0.691, 0.6097], ["O", 0.8946, 0.9277, 0.5505], ["O", 0.7659, 0.4291, 0.6854], ["Al", 0.4567, 0.9557, 0.7062], ["O", 0.9415, 0.6036, 0.825], ["O", 0.3312, 0.2075, 0.6968], ["Al", 0.6213, 0.1434, 0.5024], ["Al", 0.7182, 0.2952, 0.8666], ["Al", 0.4364, 0.3618, 0.8434], ["O", 0.7689, 0.3341, 0.783], ["Al", 0.7066, 0.2923, 0.6632], ["Al", 0.8741, 0.0528, 0.6729], ["O", 0.8609, 0.9738, 0.8245], ["O", 0.178, 0.0451, 0.7428], ["Al", 0.9086, 0.1878, 0.898], ["O", 0.365, 0.8743, 0.4559], ["O", 0.6549, 0.2892, 0.6109], ["Al", 0.62, 0.366, 0.7826], ["O", 0.8435, 0.2085, 0.8463], ["O", 0.8803, 0.0021, 0.6235], ["Al", 0.2539, 0.9852, 0.5669], ["O", 0.3746, 0.2422, 0.8657], ["O", 0.952, 0.8212, 0.7718], ["O", 0.3739, 0.9983, 0.6622], ["O", 0.7532, 0.1519, 0.6815], ["O", 0.8311, 0.9115, 0.9763], ["O", 0.1124, 0.2806, 0.7334], ["O", 0.7456, 0.7775, 0.8142], ["O", 0.6396, 0.9163, 0.5825], ["O", 0.1109, 0.6907, 0.8899], ["Al", 0.2878, 0.743, 0.7338], ["Al", 0.5459, 0.0827, 0.7766], ["Al", 0.854, 0.9776, 0.7682], ["Al", 0.0663, 0.1382, 0.728], ["Al", 0.8534, 0.4728, 0.8104], ["O", 0.0189, 0.0992, 0.6767], ["O", 0.3552, 0.6292, 0.7634], ["Si", 0.7781, 0.871, 0.8489], ["Al", 0.8506, 0.4563, 0.9086], ["O", 0.3789, 0.8175, 0.7002], ["Al", 0.0518, 0.8608, 0.556], ["O", 0.6861, 0.1822, 0.4569], ["O", 0.8755, 0.829, 0.8825], ["O", 0.3701, 0.4835, 0.8269], ["Al", 0.9626, 0.3147, 0.5852], ["Si", 0.1157, 0.3831, 0.8073], ["O", 0.6364, 0.6326, 0.6781], ["O", 0.5236, 0.0315, 0.4889], ["O", 0.2622, 0.0421, 0.8198], ["O", 0.5029, 0.4873, 0.6147], ["Al", 0.5163, 0.6103, 0.6447], ["Al", 0.3639, 0.8435, 0.6423], ["Al", 0.2114, 0.4647, 0.5676], ["O", 0.251, 0.1207, 0.9069], ["O", 0.8716, 0.3683, 0.4531], ["O", 0.9234, 0.331, 0.6394], ["O", 0.3559, 0.2727, 0.4728], ["O", 0.4076, 0.9896, 0.7591], ["Al", 0.8823, 0.2347, 0.7954], ["Al", 0.7075, 0.2835, 0.5597], ["O", 0.3257, 0.3726, 0.5512], ["O", 0.0158, 0.2132, 0.941], ["O", 0.1457, 0.1416, 0.4553], ["O", 0.5246, 0.0551, 0.8271], ["O", 0.9394, 0.1195, 0.7637], ["O", 0.1641, 0.4757, 0.7711], ["O", 0.6131, 0.6146, 0.9845], ["O", 0.116, 0.3453, 0.5748], ["Al", 0.6823, 0.0334, 0.7119], ["Al", 0.2584, 0.5856, 0.6647], ["O", 0.8984, 0.5557, 0.6303], ["O", 0.5864, 0.4895, 0.7485], ["Al", 0.0442, 0.08, 0.6187], ["O", 0.6365, 0.1005, 0.9808], ["O", 0.1765, 0.6566, 0.7098], ["O", 0.9483, 0.0594, 0.4888], ["O", 0.3211, 0.948, 0.9671], ["Si", 0.8989, 0.4533, 0.6639], ["O", 0.2261, 0.8461, 0.7704], ["O", 0.4536, 0.7766, 0.5325], ["Al", 0.7836, 0.8953, 0.5965], ["O", 0.504, 0.7979, 0.9486], ["O", 0.5367, 0.0966, 0.7152], ["Al", 0.3219, 0.1384, 0.6491], ["Al", 0.4041, 0.8936, 0.9261], ["O", 0.1871, 0.1564, 0.6232], ["Al", 0.4715, 0.2496, 0.718], ["O", 0.8148, 0.3046, 0.914], ["Al", 0.1134, 0.0877, 0.9265], ["O", 0.6691, 0.9327, 0.8723], ["O", 0.0829, 0.6109, 0.9957], ["O", 0.7425, 0.1376, 0.5385], ["O", 0.4892, 0.7527, 0.624], ["Al", 0.2475, 0.3256, 0.7156], ["O", 0.978, 0.7488, 0.9533], ["O", 0.7862, 0.4471, 0.8587], ["O", 0.0756, 0.933, 0.9177], ["O", 0.84, 0.3553, 0.5576], ["O", 0.2748, 0.1211, 0.5469], ["Si", 0.0554, 0.5949, 0.8556], ["O", 0.0403, 0.535, 0.4773], ["O", 0.1505, 0.6724, 0.816], ["O", 0.5547, 0.3123, 0.6779], ["Al", 0.5073, 0.3399, 0.6246], ["Al", 0.8903, 0.0848, 0.5371], ["O", 0.7976, 0.7915, 0.6404], ["O", 0.4768, 0.0251, 0.9055], ["O", 0.7829, 0.8089, 0.4752], ["O", 0.406, 0.5799, 0.6838], ["Al", 0.4372, 0.5221, 0.7339], ["O", 0.8146, 0.5149, 0.9555], ["O", 0.207, 0.4488, 0.6873], ["O", 0.8877, 0.0367, 0.907], ["O", 0.8054, 0.7341, 0.566], ["Al", 0.265, 0.5685, 0.8041], ["O", 0.6319, 0.6278, 0.454], ["Al", 0.9136, 0.8885, 0.9316], ["O", 0.2357, 0.7063, 0.4752], ["Si", 0.269, 0.9903, 0.7748], ["O", 0.112, 0.9639, 0.5913], ["Al", 0.8355, 0.7096, 0.7771], ["O", 0.8009, 0.5555, 0.7696], ["O", 0.2095, 0.5352, 0.6158], ["O", 0.3809, 0.3793, 0.7376], ["O", 0.0859, 0.8899, 0.8409], ["O", 0.2513, 0.7362, 0.6362], ["O", 0.1355, 0.0933, 0.984], ["O", 0.2083, 0.8649, 0.5342], ["O", 0.5679, 0.2767, 0.5283], ["Al", 0.5077, 0.8414, 0.5768], ["Al", 0.431, 0.3501, 0.5107], ["Al", 0.0722, 0.6146, 0.9376], ["O", 0.4478, 0.2439, 0.9537], ["Al", 0.1669, 0.6747, 0.5968], ["O", 0.4691, 0.482, 0.487], ["O", 0.0074, 0.7646, 0.5132], ["O", 0.3719, 0.9174, 0.5922], ["Al", 0.0902, 0.8057, 0.7963], ["Al", 0.3997, 0.1634, 0.9121], ["O", 0.3116, 0.8392, 0.8898], ["Si", 0.5841, 0.0479, 0.871], ["Al", 0.3297, 0.8041, 0.5061], ["O", 0.0292, 0.7431, 0.5949], ["Al", 0.1088, 0.5173, 0.7213], ["O", 0.9868, 0.5295, 0.9002], ["O", 0.9734, 0.1591, 0.5764], ["Al", 0.7032, 0.7778, 0.6836], ["O", 0.6081, 0.9009, 0.694], ["O", 0.83, 0.9607, 0.7128], ["O", 0.2087, 0.5283, 0.9437], ["O", 0.767, 0.718, 0.7276], ["Al", 0.7136, 0.5606, 0.7219], ["O", 0.136, 0.4759, 0.8456], ["O", 0.1757, 0.6053, 0.5463], ["O", 0.3882, 0.2436, 0.6153], ["O", 0.6337, 0.1742, 0.8845], ["Al", 0.1653, 0.8375, 0.8849], ["Al", 0.9785, 0.9862, 0.8629], ["O", 0.5879, 0.3622, 0.8365], ["Al", 0.2238, 0.159, 0.8521], ["O", 0.0595, 0.1255, 0.8702], ["Al", 0.2544, 0.2406, 0.5781], ["Al", 0.8547, 0.7937, 0.5201], ["O", 0.6972, 0.0356, 0.7668], ["O", 0.5352, 0.2422, 0.769]]}, "definitions": "The barrier for holes is the channel's valence edge less the insulator's, and that for electrons is the insulator's conduction edge less the channel's. By our own rule, the glass's valence edge passes over one filled level for every 20 anions, which in oxides usually puts it 0.2 to 0.7 eV under the highest, and with nitrogen can put it further. Its conduction edge passes over up to as many empty levels that are spread over fewer than ten atoms.", "run_times": ["r²SCAN and HSE06 on the channel's crystal in our DFT code (8 atoms): 44 s on 16 vCPUs (Intel Xeon).", "melt, quench and vibrations of the glass with PET-MAD, 6 runs (125 atoms): 2,697 to 4,099 s each on 4 vCPUs (AMD EPYC).", "r²SCAN relaxation of the glass in our DFT code, 6 runs (125 atoms): 99 to 333 s each on 16 vCPUs (AMD EPYC, Intel Xeon).", "levels of the glass in our DFT code, once with HSE06 and twice with dielectric-dependent PBE0, 6 runs (125 atoms): 133 to 356 s each on 16 vCPUs (AMD EPYC, Intel Xeon).", "melt and quench of the insulator on the channel with PET-MAD, 10 runs (257 atoms): 643 to 1,427 s each on 16 vCPUs (AMD EPYC, Intel Xeon).", "r²SCAN relaxation of the stack in our DFT code, 10 runs (257 atoms): 237 to 560 s each on 16 vCPUs (AMD EPYC, Intel Xeon)."]}